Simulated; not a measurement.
{"formula": "Sr3Sc2Bi4", "space_group": "C2/m", "property": "refractive index and optical absorption", "method": {"name": "r²SCAN+rVV10 by independent particles, moved to HSE06's gap, without excitons, local fields, phonons or spin–orbit coupling", "program": "dft", "known_error": "In our tests on 54 crystals with direct gaps over 1.2 eV, it missed the refractive index measured below the gap by 3% on average, while Abbe numbers were about a quarter too high, and absorption near the edge was often only half the measured."}, "notes": ["If p, d or f levels of Bi form a band edge, spin–orbit coupling mixes them, which can brighten a weak or forbidden transition, though not one that parity forbids, and can shrink the spread between polarisations.", "The onsets share the error of HSE06's gap. In our tests on 56 compounds of Tl, Pb or Bi, HSE06 without spin–orbit coupling missed the measured gap by 0.5 eV on average, and was usually too wide.", "Coordinates of k are in the reciprocal axes of the conventional cell.", "The remaining notes are on the crystal's structure and ground state.", "The ground state's two gaps alone don't show whether spin–orbit coupling has inverted the bands.", "Without spin–orbit coupling, the gap in r²SCAN+rVV10 of a compound of Pb, Bi or Po can be far wider than the real one, as it is in PbTe and Bi₂Te₃.", "With spin–orbit coupling a gap in r²SCAN+rVV10 is usually too narrow, unless the bands are inverted, so it needn't be nearer the real one than the gap without."], "caution": "Some of these results are doubtful; see the notes after them.", "values": {"refractive_index_at_long_wavelengths": 3.47, "electronic_permittivity": 12.0, "refractive_index_at_589_nm": 3.69, "refractive_index_at_589_nm_by_polarisation": {"at 53° from c": 3.49, "along b": 3.56, "at 19° from a": 4.06}, "birefringence_at_long_wavelengths": 0.466, "birefringence_at_589_nm": 0.573, "abbe_number": null, "onset_of_direct_absorption_at_1_per_μm_eV": 1.01, "onset_above_band_gap_eV": 0.15, "onset_of_direct_absorption_at_10_per_μm_eV": 1.31, "direct_absorption_at_589_nm_per_μm": 29, "efficiency_of_an_ideal_solar_cell_0.5_μm_thick_by_direct_absorption_percent": 25.0}, "structure": {"cell": {"a": 15.142, "b": 4.785, "c": 10.553, "beta": 124.25}, "sites": [["Sr", "2a", 0, 0, 0], ["Sr", "4i", 0.3657, 0, 0.2636], ["Sc", "4i", 0.3212, 0, 0.6505], ["Bi", "4i", 0.0877, 0, 0.4037], ["Bi", "4i", 0.3224, 0, 0.916]], "relaxed_in": "r²SCAN+rVV10", "starting_structure": "a calculated one from the Alexandria database"}, "ground_state": {"method": "r²SCAN+rVV10", "program": "dft", "energy_above_hull_meV_per_atom": 75, "magnetic_order": "none"}, "notes_on_the_results": {"notes": ["Every transition is moved up by 0.29 eV, which makes the least direct gap 0.99 eV, as in HSE06. The band gap in HSE06 is 0.86 eV, and without phonons nothing is absorbed between the two.", "The transition across r²SCAN+rVV10's least direct gap, at a point near k = (1, 0.33, 0), is weak: its Kane energy 2|p|²/m is 0.21 eV, as a mean over polarisations. The first transition at that point whose mean Kane energy is 1 eV or more lies 0.32 eV higher.", "Some polarisation reaches 1 per μm at 0.99 eV, and at 1.08 eV all of them do, a spread of 0.09 eV. The first polarisation lies at 24° from a and the last at 8° from c, 88° apart.", "Up to 8 eV, the mean ε₂, smoothed by 0.1 eV, has a peak of 11 at 2.7 eV.", "Light of 589 nm lies above the direct gap, so the index there is the real part of a complex one, which we haven't tested and which can change fast with the wavelength. The mean index doesn't rise from 656 nm to 486, where it is 3.58 and 3.34, so it has no Abbe number.", "Sunlight (AM1.5G) offers 52.1 mA/cm² above the band gap of 0.86 eV, of which a film 500 nm thick on a mirror, with no reflection at its front, absorbs 47.3 by direct transitions. With only the radiative loss of a perfect absorber with that gap, a film's efficiency would be 25.0%.", "Spin–orbit coupling, which is left out, narrows the least direct gap by 0.07 eV, and may move the onsets by as much. A solar cell's efficiency could be far from this one."]}, "run_times": {"this_property": ["HSE06 single point with band energies (9 atoms, 60 k-points, bands at 7 k-points): 25 s on 16 vCPUs (AMD EPYC).", "r²SCAN+rVV10 single point with independent-particle optics (9 atoms, 108 k-points, 136 bands, k·p interpolation between the k-points): 72 s on 4 vCPUs (AMD EPYC).", "r²SCAN+rVV10 single point with independent-particle optics (9 atoms, 108 k-points, 1 k-point for the optics, 41 empty bands): 39 s on 4 vCPUs (AMD EPYC).", "Together these used 14 vCPU-minutes."]}}